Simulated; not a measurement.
{"formula": "HfTi3As2P2", "space_group": "P3m1", "property": "Bader charges", "method": {"name": "r²SCAN, with Bader's analysis of the density", "program": "our DFT code", "known_error": "In our tests on over 100 crystals, our DFT code's and VASP's mean charges of an element differed by 0.01 e in the median, and by about 0.3 e at most, in perchlorates, where our DFT code's match a calculation with all the electrons."}, "notes": ["Sites are numbered by element in the order of the structure's list, and are given only where an element's atoms differ by 0.05 e or more.", "A Bader charge is not an oxidation state: in a salt it's usually smaller, and in an alloy it also counts how the atoms share the space.", "Our own script averages the atoms' charges, and gives any maximum of the density on a bond between two like atoms of a non-metal or metalloid to those atoms.", "Electrons between the atoms, as in an electride, count as an atom's unless the density has a maximum there.", "The values leave out spin–orbit coupling."], "structure": {"cell": {"a": 3.599, "c": 12.033}, "sites": [["Hf", "1a", 0, 0, 0], ["Ti", "1a", 0, 0, 0.282], ["Ti", "1b", "1/3", "2/3", 0.4987], ["Ti", "1b", "1/3", "2/3", 0.7702], ["As", "1a", 0, 0, 0.6344], ["As", "1b", "1/3", "2/3", 0.1465], ["P", "1c", "2/3", "1/3", 0.3904], ["P", "1c", "2/3", "1/3", 0.8774]], "relaxed_in": "r²SCAN", "starting_structure": "a calculated one from the Open Quantum Materials Database"}, "values": {"mean_charges_e": {"Hf": 1.72, "Ti": 1.49, "As": -1.35, "P": -1.74}, "charges_of_unlike_sites_e": {"As1": -1.3, "As2": -1.41, "P1": -1.69, "P2": -1.79}, "mean_basin_volumes_Å3": {"Hf": 13.3, "Ti": 10.0, "As": 24.1, "P": 21.7}}, "ground_state": {"method": "r²SCAN", "program": "our DFT code", "energy_above_hull_meV_per_atom": 5, "magnetic_order": "none"}, "run_times": {"this_property": ["Our DFT code, r²SCAN single point with Bader charges (8 atoms, 784 k-points): 38 s on 4 vCPUs (AMD EPYC)."]}}